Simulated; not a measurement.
{"formula": "FrIrTeO6", "space_group": "Imma", "property": "Mössbauer parameters", "of": {"nucleus": "193Ir"}, "method": {"name": "r²SCAN", "program": "dft", "known_error": "These runs use the DFT code's usual PAW data, as the ground state did."}, "notes": ["The hyperfine field rests on the calculated magnetic order, leaves out its orbital and dipolar parts, which can be as large, and isn't given as a value. It has hardly been tested at this nucleus, and may be several times off.", "Spin–orbit coupling is left out, which can move the gradients at and beside Ir and Te. In our tests it moved some heavy elements' by next to nothing, and Bi's in Bi₂Se₃ by over half.", "The gradients are those of the magnetic state, whose order, uneven filling of the orbitals or slight distortion can give a site a gradient or an asymmetry that the structure's symmetry forbids.", "The gradient at Ir depends on how its open d shell is filled, which spin–orbit coupling, left out here, can change. In our tests on four salts of Fe with nearly degenerate d orbitals, the splittings were mostly 1.6 to 3 times too large.", "The remaining notes are on the crystal's structure and ground state.", "Nearly all the compounds of Fr from which the hull is built are copies of like elements' compounds, so a missing competing phase is likelier than usual.", "The magnetic orders were compared without spin–orbit coupling, which is strong on Ir, and can change which is lowest.", "r²SCAN can choose the wrong magnetic order, or give one to a crystal that really has none."], "caution": "The crystal's structure or ground state is in some doubt; see the notes after the results.", "structure": {"cell": {"a": 7.15, "b": 7.293, "c": 10.173}, "sites": [["Fr", "4e", 0, 0.25, 0.6234], ["Ir", "4c", 0.25, 0.25, 0.25], ["Te", "4a", 0, 0, 0], ["O", "4e", 0, 0.25, 0.3149], ["O", "4e", 0, 0.25, 0.9315], ["O", "16j", 0.1964, 0.0505, 0.1244]], "relaxed_in": "r²SCAN", "starting_structure": "a guess, made by putting other elements into another crystal's structure, with its cell estimated from like compounds, by learned potentials and a fit to DFT's volumes"}, "values": {"sites": {"Ir": {"isomer_shift_mm_per_s": -0.24, "quadrupole_splitting_mm_per_s": -4.91, "Vzz_1e21_V_per_m2": -30.9, "asymmetry": 0.43, "Vzz_axis": "at 50° to its shortest bond (to O)", "contact_hyperfine_field_T": null}}}, "ground_state": {"method": "r²SCAN", "program": "dft", "energy_above_hull_meV_per_atom": 0, "magnetic_order": "antiferromagnetic"}, "notes_on_the_results": {"notes": ["The parameters are for atoms at rest. Velocities are for the γ ray of 73 keV. The splitting has the sign of eQVzz, for the ground level's tabulated quadrupole moment Q of +751 mb (Stone, IAEA, INDC(NDS)-0833, 2021).", "At Ir the calculation gives a contact hyperfine field of size 53.4 T.", "By Löwdin's projections in the DFT code, Ir's d orbitals hold 6.71 electrons, and dxy + dx²−y² − (dxz + dyz)/2 − dz² is −0.36, with z along the axis of Vzz. These counts move charge from anions to cations, so they compare only between sites with like neighbours, and to about 0.03 electron. A positive imbalance makes Vzz more positive, but uneven p orbitals, which aren't counted, often outweigh it.", "The isomer shift is against Ir metal, from the density at the nucleus by a straight line that is fitted to the measured shifts of 7 sites. So few sites make the known error itself unsure, and five of them are complex ions, which we calculated in salts of our own choice.", "The remaining notes are on the crystal's structure and ground state.", "Without a U, the gap in r²SCAN of a compound with moments on an open d shell can be several times too narrow.", "By the formula's charges, its Ir has four 5d electrons, and in an octahedron spin–orbit coupling usually leaves such an ion with no moment (J = 0). So the real crystal may well have no moments on Ir, and no order of them. In our tests K₂OsBr₆ and Ba₂YIrO₆ kept their moments even with the coupling, though both are really non-magnetic (Warzanowski et al., doi:10.1103/PhysRevB.108.125120, 2023; and Hammerath et al., arXiv:1707.06027, 2017).", "We don't give the band gap with spin–orbit coupling, which is in doubt."]}, "run_times": {"this_property": ["r²SCAN single point with electric field gradients (36 atoms, 96 k-points, spin-polarised): 75 s on 16 vCPUs (Intel Xeon).", "r²SCAN single point (36 atoms, 96 k-points, spin-polarised): 67 s on 16 vCPUs (Intel Xeon).", "Together these used 38 vCPU-minutes."]}}